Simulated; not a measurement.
{"material": "amorphous Si₇₈Y₂₂ oxynitride with 73% N", "family": "silicate glasses and oxynitrides", "design": {"base": "Si", "second": "Y", "second_percent": 22, "third": null, "third_percent": 0, "fourth": null, "fourth_percent": 0, "nitrogen": 73}, "nominal_atomic_percent": {"N": 42.39, "O": 15.68, "Si": 32.71, "Y": 9.23}, "method": "The learned potential PET-MAD-S 1.6 cooled 6 melts of about 99 atoms (starting temperature 3700 to 4000 K) at 81 to 89 K/ps, with its pressure corrected to DFT's, to 45% of their starting temperature, and then to 300 K in a few ps. r²SCAN+rVV10 then relaxed each glass's atoms and volume at 0 K. Springs kept the hot anions from pairing. So fast a quench leaves more disorder than a real glass has, and the composition may really crystallise or unmix. VASP then calculated the cells in r²SCAN+rVV10 at one k-point, without spin. A cell counts as relaxed if no force is over 0.15 eV/Å. A learned potential proposes how the ions follow a strain or a field, and directions in which it slides are pinned. That can leave one cell's modulus a fifth too high. The moduli are Voigt's averages, an upper bound. Neighbours are counted within 1.32 times the cation's usual distance to its three nearest anions, and their means are over the cations. The mean bond length averages each kind of bond's median. The formation energy is from the elements' crystals and molecules, whose runs had their own cutoff and k-meshes, with no correction. The electrons' responses are plain r²SCAN's. The spectrum is of independent electrons on a finer mesh, with the empty bands raised by HSE06's shift. Tauc's line is fitted where α is 30,000 to 200,000 per cm, and no gap is given where it ends well below the cells' lowest transitions. The index is at 633 nm, from ε∞ in a finite field, with that spectrum's dispersion.", "check_against_measurements": {"summary": "Against measurements on dense films and bulk glasses of oxides and oxynitrides, this method's mean error, and its root-mean-square error in a change, were: density 1% low and 5% (45 cases); Young's modulus 18% low and 21% (29 cases); index 1% high and 3% (34 cases); dielectric constant κ 3% low and 37% (76 cases); Tauc gap 13% low and 23% (31 cases, and 1 with no value). Over amorphous materials of all sorts, they were 1% high and 2% for 50 bond lengths, and 1% high and 13% for 53 coordination numbers. No formation energy or thermal conductivity was compared.", "properties": {"density": {"bar": "met", "least_change_taken_as_resolved": "12%"}, "Young's modulus": {"bar": "missed, with an error in a change of 21% (23% among films), against a bar of 11% and 64% for predicting no change", "least_change_taken_as_resolved": "26%"}, "refractive index": {"bar": "missed, with an error in a change of 4.1% among films, against a bar of 3.5% and 19% for predicting no change", "least_change_taken_as_resolved": "7%"}, "dielectric constant κ": {"bar": "missed, with an error in a change of 37% (45% among films), against a bar of 15% and 90% for predicting no change", "least_change_taken_as_resolved": "45%"}, "Tauc gap": {"bar": "missed, with an error in a change of 23%, against a bar of 9% and 39% for predicting no change", "least_change_taken_as_resolved": "26%"}, "mean bond length": {"bar": "missed, with an error in a change of 2.7% among films, against a bar of 2% and 22% for predicting no change", "least_change_taken_as_resolved": "4%"}, "mean coordination number": {"bar": "missed, with an error in a change of 13% (15% among films), against a bar of 10% and 69% for predicting no change", "least_change_taken_as_resolved": "17%"}}}, "density_g_per_cm3": {"mean": 3.569, "standard_error": 0.044, "cells": 6}, "youngs_modulus_gpa": {"mean": 180.229, "standard_error": 6.145, "cells": 6}, "refractive_index": {"mean": 2.025, "standard_error": 0.008, "cells": 4}, "static_dielectric_constant": {"mean": 11.376, "standard_error": 0.294, "cells": 4}, "tauc_gap_ev": {"mean": 4.424, "standard_error": 0.108, "cells": 4}, "mean_coordination": {"mean": 4.592, "standard_error": 0.031, "cells": 6}, "mean_bond_length_angstrom": {"mean": 1.947, "standard_error": 0.005, "cells": 6}, "formation_energy_ev_per_atom": {"mean": -1.753, "standard_error": 0.019, "cells": 6}, "reuss_lower_bound_on_youngs_modulus_gpa": 171.15, "neighbours": {"N": {"Si": {"number": 2.466, "median_distance_angstrom": 1.727}, "Y": {"number": 1.02, "median_distance_angstrom": 2.465}}, "O": {"Si": {"number": 1.688, "median_distance_angstrom": 1.666}, "Y": {"number": 1.172, "median_distance_angstrom": 2.383}}, "Si": {"N": {"number": 3.2, "median_distance_angstrom": 1.727}, "O": {"number": 0.805, "median_distance_angstrom": 1.666}}, "Y": {"N": {"number": 4.691, "median_distance_angstrom": 2.465}, "O": {"number": 1.982, "median_distance_angstrom": 2.383}}}, "spectrum": {"note": "Near and below the gap it includes the defect states that so fast a quench leaves.", "photon_energy_ev": [3.4, 3.9, 4.4, 4.9, 5.4, 5.9, 6.4, 6.9, 7.4], "epsilon_2": [0.0, 0.0, 0.058, 0.203, 0.599, 1.252, 1.96, 2.629, 3.209]}, "notes_on_the_results": {"remarks": ["HSE06's highest filled and lowest empty levels at Γ, which may be a defect's, lie 4.10, 4.18, 4.17, 4.48 eV apart in the cells. It puts the six levels on each side of the gap 0.93 eV further apart, on average, than r²SCAN does.", "Tauc's line is fitted to the cells' mean r²SCAN spectrum of independent electrons, raised by that much, where α is 30,000 to 200,000 cm⁻¹. α first reaches 10,000 cm⁻¹ at 4.65 eV and 100,000 cm⁻¹ at 5.65 eV.", "The cells' own indices are 2.034, 2.025, 2.039, 2.002, and those cells' mean density is 3.603 g/cm³."]}, "run_times": ["melt and quench on the learned potential PET-MAD-S 1.6 (with VASP's single points, to correct its pressure), 6 runs (98 to 100 atoms): 5,236 to 7,426 s each on 4 vCPUs (AMD EPYC).", "r²SCAN+rVV10 relaxation in VASP, 6 runs (98 to 100 atoms): 267 to 1,134 s each on 16 vCPUs (AMD EPYC).", "r²SCAN response to a field in VASP, 4 runs (98 to 100 atoms): 1,312 to 1,341 s each on 16 vCPUs (AMD EPYC, Intel Xeon).", "r²SCAN+rVV10 force constants in VASP, 4 runs (98 to 100 atoms): 573 to 647 s each on 16 vCPUs (AMD EPYC, Intel Xeon).", "r²SCAN+rVV10 elastic constants in VASP, 6 runs (98 to 100 atoms): 374 to 978 s each on 16 vCPUs (AMD EPYC, Intel Xeon).", "HSE06 levels in VASP, 4 runs (98 to 100 atoms): 134 to 169 s each on 16 vCPUs (AMD EPYC).", "r²SCAN optical spectrum in VASP, 4 runs (98 to 100 atoms): 539 to 708 s each on 16 vCPUs (AMD EPYC)."]}